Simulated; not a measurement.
{"formula": "FrMgInF6", "space_group": "Imma", "property": "refractive index and optical absorption", "method": {"name": "r²SCAN by independent particles, moved to HSE06's gap, without excitons, local fields, phonons or spin–orbit coupling", "program": "dft", "known_error": "In our tests on 54 crystals with direct gaps over 1.2 eV, it missed the refractive index measured below the gap by 3% on average, while Abbe numbers were about a quarter too high, and absorption near the edge was often only half the measured."}, "notes": ["The onsets rest on HSE06's gap, which is too narrow in such halides, and leave out excitons, which lower a real edge and so take back part of that error. In our tests on five, that gap lay from 1.5 eV under the measured edge of absorption to 0.3 above it.", "The remaining notes are on the crystal's structure and ground state.", "Nearly all the compounds of Fr from which the hull is built are copies of like elements' compounds, so a missing competing phase is likelier than usual.", "The gap of a halide in r²SCAN is typically 25 to 35% too narrow, by our tests."], "structure": {"cell": {"a": 7.433, "b": 7.732, "c": 10.634}, "sites": [["Fr", "4e", 0, 0.25, 0.5987], ["Mg", "4c", 0.25, 0.25, 0.25], ["In", "4a", 0, 0, 0], ["F", "4e", 0, 0.25, 0.3006], ["F", "4e", 0, 0.25, 0.9183], ["F", "16j", 0.204, 0.0661, 0.1214]], "relaxed_in": "r²SCAN", "starting_structure": "a guess, made by putting other elements into another crystal's structure, with its cell estimated from like compounds, by learned potentials and a fit to DFT's volumes"}, "values": {"refractive_index_at_long_wavelengths": 1.47, "electronic_permittivity": 2.16, "refractive_index_at_589_nm": 1.48, "refractive_index_at_589_nm_by_polarisation": {"along a": 1.48, "along b": 1.47, "along c": 1.48}, "birefringence_at_long_wavelengths": 0.01, "birefringence_at_589_nm": 0.01, "abbe_number": 86, "onset_of_direct_absorption_at_1_per_μm_eV": 7.1, "onset_above_band_gap_eV": 0.3, "onset_of_direct_absorption_at_10_per_μm_eV": 8.28, "direct_absorption_at_589_nm_per_μm": 0, "efficiency_of_an_ideal_solar_cell_0.5_μm_thick_by_direct_absorption_percent": 0.0}, "ground_state": {"method": "r²SCAN", "program": "dft", "energy_above_hull_meV_per_atom": 0, "magnetic_order": "none"}, "notes_on_the_results": {"notes": ["Every transition is moved up by 1.38 eV, which makes the least direct gap 6.89 eV, as in HSE06. The band gap in HSE06 is 6.81 eV, and without phonons nothing is absorbed between the two.", "The transition across r²SCAN's least direct gap, at Γ, is forbidden or nearly so: its Kane energy 2|p|²/m is under 0.01 eV. The first transition at that point whose mean Kane energy is 1 eV or more lies 0.17 eV higher.", "Some polarisation reaches 1 per μm at 7.06 eV, and at 7.48 eV all of them do, a spread of 0.42 eV. By axis, it is first reached at 7.48 eV along a, 7.06 eV along b and 7.09 eV along c.", "Up to 14 eV, the mean ε₂, smoothed by 0.1 eV, has a peak of 0.81 at 9.0 eV."]}, "run_times": {"this_property": ["HSE06 single point with band energies (18 atoms, 16 k-points, bands at 4 k-points): 17 s on 16 vCPUs (Intel Xeon).", "r²SCAN single point with independent-particle optics, 2 runs (18 atoms, 72 k-points): 36 s (1 k-point for the optics, 42 empty bands) and 11 min (67 empty bands, k·p interpolation between the k-points) on 4 vCPUs (Intel Xeon).", "Together these used 51 vCPU-minutes."]}}